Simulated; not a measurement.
{"formula": "Sr2Ni2Cu", "space_group": "Immm", "property": "Bader charges", "method": {"name": "r²SCAN, with Bader's analysis of the density", "program": "our DFT code", "known_error": "In our tests on over 100 crystals, our DFT code's and VASP's mean charges of an element differed by 0.01 e in the median, and by about 0.3 e at most, in perchlorates, where our DFT code's match a calculation with all the electrons."}, "notes": ["A Bader charge is not an oxidation state: in a salt it's usually smaller, and in an alloy it also counts how the atoms share the space.", "Our own script averages the atoms' charges, and gives any maximum of the density on a bond between two like atoms of a non-metal or metalloid to those atoms.", "Electrons between the atoms, as in an electride, count as an atom's unless the density has a maximum there."], "caution": "The crystal's structure or ground state is in some doubt; see the notes after the results.", "values": {"mean_charges_e": {"Sr": 1.22, "Ni": -0.88, "Cu": -0.67}, "mean_basin_volumes_Å3": {"Sr": 19.9, "Ni": 21.8, "Cu": 21.6}}, "structure": {"cell": {"a": 4.307, "b": 5.297, "c": 9.207}, "sites": [["Sr", "4i", 0, 0, 0.3102], ["Ni", "4g", 0, 0.2268, 0], ["Cu", "2b", 0, 0.5, 0.5]], "relaxed_in": "r²SCAN", "starting_structure": "a calculated one from the Alexandria database"}, "ground_state": {"method": "r²SCAN", "program": "our DFT code", "energy_above_hull_meV_per_atom": 92, "magnetic_order": "none"}, "notes_on_the_results": {"notes": ["The remaining notes are on the crystal's structure and ground state.", "Another structure of this formula, one from Alexandria in space group R-3m, lies 63 meV per atom below the crystal."]}, "run_times": {"this_property": ["Our DFT code, r²SCAN single point with Bader charges (5 atoms, 864 k-points): 41 s on 4 vCPUs (Intel Xeon)."]}}